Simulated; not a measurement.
{"formula": "Rb2GdScS4", "space_group": "P-3m1", "property": "magnetic ordering temperature, exchange couplings and magnons", "method": {"name": "r²SCAN+rVV10 fit to collinear orders' energies, with a classical Monte Carlo", "program": "The DFT code and UppASD 6.0.2", "known_error": "Our tests had too few crystals with such spins to give its error."}, "notes": ["These values belong to the calculated collinear order, which may well not be the real one, and another order would have others.", "The couplings are from the energies of collinear orders, with the relaxed crystal held. 14 runs were made, in cells of up to 32 atoms. The k-meshes have 12 to 36 points.", "The model leaves out anisotropy, which can hold a collinear order against a small gain.", "The Curie–Weiss temperature is much rougher than an ordering temperature, and can have the wrong sign where couplings compete.", "A coupling's neighbours are the number of such pairs that an atom of its first site has, on average.", "With the same couplings, quantum spins S would have mean-field and Curie–Weiss temperatures (S + 1)/S times as large as these classical ones.", "The model leaves out the spins' dipolar energy, which matters where they order at a few kelvin.", "The remaining notes are on the crystal's structure and ground state.", "The gap in r²SCAN+rVV10 is typically 20 to 30% too narrow, by our tests.", "r²SCAN+rVV10 can choose the wrong magnetic order, or give one to a crystal that really has none."], "caution": "Some of these results are doubtful; see the notes after them.", "values": {"neel_temperature_K": null, "mean_field_temperature_K": null, "curie_weiss_temperature_K": -8.7, "model_keeps_the_order": false, "magnon_bandwidth_meV": null, "mean_spins_with_what_they_induce_μB": {"Gd": 7.0}, "chief_couplings": [{"pair": "Gd–Gd", "distance_Å": 3.96, "neighbours": 6, "spins": "67% opposed", "J_meV": -0.38}]}, "structure": {"cell": {"a": 3.959, "c": 15.172}, "sites": [["Rb", "2d", "1/3", "2/3", 0.2561], ["Gd", "1a", 0, 0, 0], ["Sc", "1b", 0, 0, 0.5], ["S", "2d", "1/3", "2/3", 0.5889], ["S", "2d", "1/3", "2/3", 0.8984]], "relaxed_in": "r²SCAN+rVV10", "starting_structure": "a calculated one from the Open Quantum Materials Database"}, "ground_state": {"method": "r²SCAN+rVV10", "program": "dft", "energy_above_hull_meV_per_atom": 18, "magnetic_order": "antiferromagnetic"}, "notes_on_the_results": {"notes": ["They are fitted to E = −Σ J e·e over pairs of unit vectors, so a positive J favours parallel spins. There are 4 couplings, out to 15.2 Å, which take in those of longer bonds. Of the couplings, 3 are too small to tell from none, and taken as none. The fit misses the energies by 0.04 meV per spin, where those energies span 1.6 meV per spin. So large a misfit could hide weak couplings that matter, so the results are rough.", "All of one atom's couplings add up to: Gd +0.75 meV. In such a sum each counts as positive where it favours this order. In the model, parallel spins lie 1.5 meV per spin above this order, with the structure held.", "Cooled in UppASD, the model ends in a spiral or canted state, 0.19 meV per spin below this order. That gain is 33.3% of the cooled state's energy. In that state the Gd–Gd pairs at 3.96 Å that are parallel in this order have a mean cosine of −0.50, and the Gd–Gd pairs at 3.96 Å that are opposed in this order have a mean cosine of −0.50.", "In a classical Monte Carlo (UppASD) the cooled state orders at 1.3 K, against 4.4 K in mean field. Since that state isn't the collinear order that was calculated, neither of its temperatures is given as a value. In one direction its order has next to no stiffness, since its layers or chains are hardly coupled or since couplings cancel, and a lone layer or chain of such spins never quite orders. So the Monte Carlo's figure is only an estimate: the temperature at which the order spreads across the finite sample that was simulated, or across one of its layers. Whether and where the real crystal orders would depend on its anisotropy and on quantum fluctuations, which are left out."]}, "run_times": {"this_property": ["r²SCAN+rVV10 single point, 10 runs (spin-polarised): from 8 s (16 atoms, 36 k-points) to 35 s (32 atoms, 18 k-points) on 16 vCPUs, summing to 2.9 min.", "r²SCAN+rVV10 single point, 4 runs (16 atoms, spin-polarised): from 18 s (36 k-points) to 29 s (24 k-points) on 4 vCPUs (Intel Xeon), summing to 98 s.", "UppASD, classical Heisenberg Monte Carlo temperature scan with the model's ground state (2 spins and 6 couplings per cell, supercells of some thousands of spins): 62 s on 16 vCPUs (AMD EPYC).", "Together these used 70 vCPU-minutes."]}}